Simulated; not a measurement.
{"formula": "YNi4Au3O12", "space_group": "Im-3", "property": "magnetic ordering temperature, exchange couplings and magnons", "method": {"name": "r²SCAN linear response, with a classical Monte Carlo", "program": "The DFT code and UppASD 6.0.2"}, "notes": ["The spins are turned slightly, with all the electrons free to relax, and the energy is mapped on E = −Σ J e·e over pairs of unit vectors, so a positive J favours parallel spins.", "The response leaves out the U with which the crystal was relaxed.", "The Curie–Weiss temperature is much rougher than an ordering temperature, and can have the wrong sign where couplings compete.", "A coupling's neighbours are the number of such pairs that an atom of its first site has, on average.", "The values leave out spin–orbit coupling.", "The remaining notes are on the crystal's structure and ground state.", "r²SCAN+U can choose the wrong magnetic order, or give one to a crystal that really has none."], "caution": "Some of these results are doubtful; see the notes after them.", "structure": {"cell": {"a": 7.415}, "sites": [["Y", "2a", 0, 0, 0], ["Ni", "8c", 0.25, 0.25, 0.25], ["Au", "6b", 0, 0.5, 0.5], ["O", "24g", 0, 0.174, 0.2938]], "relaxed_in": "r²SCAN+U (U = 2.4 eV on Ni)", "starting_structure": "a calculated one from the Open Quantum Materials Database"}, "values": {"curie_temperature_K": 462, "mean_field_temperature_K": 659, "curie_weiss_temperature_K": 659, "model_keeps_the_order": true, "magnon_bandwidth_meV": 724, "spin_wave_stiffness_meV_Å2": 663, "exchange_stiffness_pJ_per_m": 5.2, "mean_spins_with_what_they_induce_μB": {"Ni": 1.0}, "chief_couplings": [{"pair": "Ni–Ni", "distance_Å": 3.71, "neighbours": 6, "J_meV": 29.9}, {"pair": "Ni–Ni", "distance_Å": 5.24, "neighbours": 6, "J_meV": -0.8}, {"pair": "Ni–Ni", "distance_Å": 5.24, "neighbours": 6, "J_meV": -0.2}, {"pair": "Ni–Ni", "distance_Å": 8.29, "neighbours": 12, "J_meV": 0.19}, {"pair": "Ni–Ni", "distance_Å": 8.29, "neighbours": 12, "J_meV": -0.15}]}, "ground_state": {"method": "r²SCAN+U", "program": "dft", "energy_above_hull_meV_per_atom": 0, "magnetic_order": "ferromagnetic"}, "notes_on_the_results": {"notes": ["An oxide or a halide without a gap is often a false metal, whose couplings can be far from the real crystal's.", "In this calculation it is a metal.", "All of one atom's couplings add up to: Ni +170 meV. The model fades them out between 12 and 24 Å, and each sum is of the faded ones, though the chief couplings are given whole.", "In the model this order is stable against every small turn, so no spiral, canting or other order lies lower.", "Moments this small change their size as they turn, which the model leaves out, so the temperatures may be wrong by a factor of two or more.", "The magnons are from linear spin-wave theory without anisotropy. The higher magnons would be broadened by the electrons' spin flips. The model holds these small moments at a fixed size, so its magnons may be far off.", "The response is on a k-mesh of 512 points, with a smearing of 0.1 eV.", "A metal's distant couplings converge slowly. In our test on 142 metals of up to 16 atoms, by the force theorem, a k-mesh 1.5 times as fine, with the couplings faded out by 36 Å, changed the mean-field temperature by a median 1%. It changed those stiffnesses and magnon speeds that we would give as values by a median 3%, and one in ten by over 14%, and it reversed the order's stability against small turns in 9 of the metals.", "The remaining notes are on the crystal's structure and ground state.", "The Ni ions lie on a symmetry axis and, by a rough count from the net moment, may have their d level partly filled, and no run started from a Jahn–Teller distortion that alternates from ion to ion. So r²SCAN+U could have missed a gap that needs such a distortion, or an order of the orbitals or charges.", "The crystal comes out as a metal with its U, which suits insulators: a U favours moments, and an order of charges or orbitals that would open a gap can be missed."]}, "run_times": {"this_property": ["r²SCAN single point (20 atoms, 5×5×5 k-mesh, spin-polarised, light settings): 16 s on 4 vCPUs (AMD EPYC).", "r²SCAN single point with exchange couplings (20 atoms, 8×8×8 k-mesh, spin-polarised): 11 min on 8 vCPUs (Intel Xeon).", "UppASD, classical Heisenberg Monte Carlo temperature scan with the model's ground state and spin waves (4 spins and 2,280 couplings per cell, supercells of some thousands of spins): 4.8 min on 2 vCPUs (AMD EPYC).", "Together these used 1.7 vCPU-hours."]}}